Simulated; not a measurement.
{"formula": "Na2MnGeF6", "space_group": "R3", "property": "magnetic ordering temperature, exchange couplings and magnons", "method": {"name": "r²SCAN+U (U = 1.7 eV on Mn) fit to collinear orders' energies, with a classical Monte Carlo", "program": "The DFT code and UppASD 6.0.2", "known_error": "On oxides and fluorides with a U it was mostly too low, and came within a quarter of the measured ordering temperature for 7 of 9 in our first test but only 1 of 11 in a second, where it gave 0.1 to 2 times the measured one, and it was far too high for a ferromagnetic iodide."}, "notes": ["These values belong to the calculated collinear order, which may well not be the real one, and another order would have others.", "The couplings are from the energies of collinear orders, with the relaxed crystal held. 12 runs were made, in cells of up to 40 atoms. The k-meshes have 16 to 36 points.", "The model leaves out anisotropy, which can hold a collinear order against a small gain.", "The Curie–Weiss temperature is much rougher than an ordering temperature, and can have the wrong sign where couplings compete.", "A coupling's neighbours are the number of such pairs that an atom of its first site has, on average.", "With the same couplings, quantum spins S would have mean-field and Curie–Weiss temperatures (S + 1)/S times as large as these classical ones.", "With a U the couplings and magnons may still be too strong. Classical spins order too low, which can hide that in the temperature.", "The remaining notes are on the crystal's structure and ground state.", "In our tests on five chlorides and bromides, the gap in r²SCAN with a U was up to 1.5 eV too narrow. We have tested no fluoride, whose gap may be several eV too narrow.", "r²SCAN+U can choose the wrong magnetic order, or give one to a crystal that really has none."], "caution": "Some of these results are doubtful; see the notes after them.", "structure": {"cell": {"a": 5.734, "c": 14.333}, "sites": [["Na", "3a", 0, 0, 0], ["Na", "3a", 0, 0, 0.5012], ["Mn", "3a", 0, 0, 0.716], ["Ge", "3a", 0, 0, 0.2179], ["F", "9b", 0.0661, 0.7073, 0.7877], ["F", "9b", 0.0549, 0.3871, 0.2858]], "relaxed_in": "r²SCAN+U (U = 1.7 eV on Mn)", "starting_structure": "a calculated one from the Alexandria database"}, "values": {"curie_temperature_K": null, "mean_field_temperature_K": null, "curie_weiss_temperature_K": -0.21, "model_keeps_the_order": false, "magnon_bandwidth_meV": null, "mean_spins_with_what_they_induce_μB": {"Mn": 5.0}, "chief_couplings": [{"pair": "Mn–Mn", "distance_Å": 5.73, "neighbours": 6, "J_meV": 0.0}, {"pair": "Mn–Mn", "distance_Å": 5.81, "neighbours": 6, "J_meV": 0.05}, {"pair": "Mn–Mn", "distance_Å": 8.17, "neighbours": 6, "J_meV": -0.06}]}, "ground_state": {"method": "r²SCAN+U", "program": "dft", "energy_above_hull_meV_per_atom": 143, "magnetic_order": "ferromagnetic", "kind_of_order_is_decided_in_this_method": false}, "notes_on_the_results": {"notes": ["They are fitted to E = −Σ J e·e over pairs of unit vectors, so a positive J favours parallel spins. There are 3 couplings, out to 8.2 Å, which take in those of longer bonds. The fit misses the energies by 0.00 meV per spin, where those energies span 0.48 meV per spin. One of the orders lies 0.26 meV per spin below the calculated order.", "All of one atom's couplings add up to: Mn −0.05 meV.", "Cooled in UppASD, the model ends in another collinear order, 0.27 meV per spin below this order. In that state the Mn–Mn pairs at 5.81 Å that are parallel in this order have a mean cosine of +0.34, and the Mn–Mn pairs at 8.17 Å that are parallel in this order have a mean cosine of −1.00.", "In a classical Monte Carlo (UppASD) the cooled state orders at 1.3 K, against 1.8 K in mean field. Since that state isn't the collinear order that was calculated, neither of its temperatures is given as a value.", "The remaining notes are on the crystal's structure and ground state.", "The magnetic order is undecided, since the lowest states are too close to rank with confidence.", "The gap depends on the order: in r²SCAN+U and on the same k-points, another state, with opposed spins and no net moment, has a gap that is 0.43 eV wider."]}, "run_times": {"this_property": ["r²SCAN+U single point, 10 runs (spin-polarised): from 10 s (20 atoms, 32 k-points) to 38 s (40 atoms, 3×3×3 k-mesh) on 16 vCPUs (Intel Xeon), summing to 4.0 min.", "r²SCAN+U single point, 2 runs (20 atoms, 32 k-points, spin-polarised): 12 to 15 s each on 4 vCPUs (Intel Xeon).", "UppASD, classical Heisenberg Monte Carlo temperature scan with the model's ground state (1 spin and 9 couplings per cell, supercells of some thousands of spins): 27 s on 16 vCPUs (AMD EPYC).", "Together these used 73 vCPU-minutes."]}}